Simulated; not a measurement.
{"formula": "FeInTeO6", "space_group": "P4_2nm", "property": "refractive index and optical absorption", "method": {"name": "r²SCAN+U by independent particles, moved to HSE06's gap, without excitons, local fields, phonons or spin–orbit coupling", "program": "dft", "known_error": "We have no test on magnets, and in our tests on 54 other crystals with direct gaps over 1.2 eV, it missed the refractive index measured below the gap by 3% on average."}, "notes": ["In a magnet one shift for all transitions is crude, and those within an ion's own shell, which colour many such crystals, are missing. If p, d or f levels of Te form a band edge, spin–orbit coupling mixes them, which can brighten a weak or forbidden transition, though not one that parity forbids.", "The onsets share the error of HSE06's gap. In our tests on 44 magnetic insulators of 3d metals, HSE06 missed the measured gap, mostly an edge of absorption, by 0.7 eV on average, and was usually too wide.", "The remaining notes are on the crystal's structure and ground state.", "In our tests on oxides, the gap in r²SCAN with a U missed measured ones by 0.5 eV on average, and was about as often too wide as too narrow.", "r²SCAN+U can choose the wrong magnetic order, or give one to a crystal that really has none."], "caution": "Some of these results are doubtful; see the notes after them.", "values": {"refractive_index_at_long_wavelengths": 2.05, "electronic_permittivity": 4.19, "refractive_index_at_589_nm": 2.11, "refractive_index_at_589_nm_by_polarisation": {"across c": 2.08, "along c": 2.17}, "birefringence_at_long_wavelengths": 0.089, "birefringence_at_589_nm": 0.089, "abbe_number": 21, "onset_of_direct_absorption_at_1_per_μm_eV": 3.8, "onset_above_band_gap_eV": 0.41, "onset_of_direct_absorption_at_10_per_μm_eV": 4.12, "direct_absorption_at_589_nm_per_μm": 0, "efficiency_of_an_ideal_solar_cell_0.5_μm_thick_by_direct_absorption_percent": 0.3}, "structure": {"cell": {"a": 4.716, "c": 9.378}, "sites": [["Fe", "2a", 0, 0, 0], ["In", "2a", 0, 0, 0.3302], ["Te", "2a", 0, 0, 0.6645], ["O", "4c", 0.182, 0.182, 0.8249], ["O", "4c", 0.1966, 0.1966, 0.5135], ["O", "4c", 0.2101, 0.2101, 0.1571]], "relaxed_in": "r²SCAN+U (U = 2.5 eV on Fe)", "starting_structure": "a calculated one from the Alexandria database"}, "ground_state": {"method": "r²SCAN+U", "program": "dft", "energy_above_hull_meV_per_atom": 25, "magnetic_order": "antiferromagnetic"}, "notes_on_the_results": {"notes": ["Every transition is moved up by 1.12 eV, which makes the least direct gap 3.40 eV, as in HSE06. That is also its band gap.", "The transition across r²SCAN+U's least direct gap is forbidden or nearly so: its Kane energy 2|p|²/m is under 0.01 eV. The first transition at that point whose mean Kane energy is 1 eV or more lies 0.77 eV higher.", "Direct absorption that is under 1 per μm, but can still matter in a thick piece, begins at the least direct gap of 3.40 eV.", "The polarisations' onsets lie close together: their spread, from where one reaches 1 per μm to where all do, is 0.05 eV.", "Up to 10 eV, the mean ε₂, smoothed by 0.1 eV, has a peak of 3.9 at 5.1 eV.", "The order of its spins splits polarisations that the given structure makes alike, so the spread of the onsets is unsure, and the birefringence may owe something to that order."]}, "run_times": {"this_property": ["HSE06 single point with band energies (36 atoms, 45 k-points, bands at 8 k-points, spin-polarised): 2.0 min on 32 vCPUs (AMD EPYC).", "r²SCAN+U single point with independent-particle optics (36 atoms, 96 k-points, 278 bands, k·p interpolation between the k-points, spin-polarised): 4.0 min on 16 vCPUs (AMD EPYC).", "r²SCAN+U single point with independent-particle optics (36 atoms, 96 k-points, 1 k-point for the optics, 69 empty bands, spin-polarised): 84 s on 16 vCPUs (AMD EPYC).", "Together these used 2.5 vCPU-hours."]}}